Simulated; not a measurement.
{"kind": "a ferroelectric domain wall in a random alloy", "material": "Al₀.₈₇₀Sc₀.₁₃₀N", "phase": "wurtzite (P6₃mc), whose non-polar parent has flat hexagonal layers. That phase is assumed, and needn't be the stable one, nor switch in practice", "condition": "on its own relaxed lattice", "wall": "180° wall on (21-30), an IDB* with a kink every 2½ cells, whose step moves those kinks", "method": "Plane-wave PAW DFT at 0 K, with no applied field and no zero-point energy, in the DFT code, whose builds are named with the runs below. The main method is r²SCAN+rVV10, on whose forces the structures were relaxed. The periodic cell has 216 sites and two walls, and is 28 Å long. It holds one random arrangement (number 3), with the guests spread evenly over the planes, and its lattice is the single domain's, relaxed in the host's shape. The wall's energy is the mean of four walls, from two cells in which the domains have changed places, so that the alloy's local preference for either domain cancels. One wall was then put at four places, 1.0 Å apart, which climbing elastic bands join. The learned potential PET-MAD proposed starts and steps. It relaxed 6 shaken copies of each single domain, 11 of each place of the wall and several starting paths for each band, and DFT tried the lowest. A copy of a single domain in which a row had reversed wasn't counted, though in a rich alloy one can be lower. The values in r²SCAN, PBEsol, LDA and HSE06 are single points on the main method's structures, stretched as each one's lattice of the pure host is, which tend to agree better than separate relaxations would. In a rich alloy the pure host's stretch leaves the other methods under stress. The DFT code's energies are on a shifted 2×2×1 k-mesh, at a cutoff of 540 eV (510 in HSE06). Its search for lower electronic states was on for each of those points, which were closed shells, without spin. Each step reverses only two columns, so its barrier goes by the few cations in those, and no mean is given.", "numerical_checks": "One arrangement in a small cell is only a sample. Along one series of AlScN the wall's energy strayed from a smooth trend by up to about 20%. Barriers hold only for the cell that is named, since in AlN eight lone defects' effects on one changed by 100% of their mean size, on average, in a cell of twice the area.", "series": ["The 180° wall on (21-30), an IDB* with a kink every 2½ cells, whose step moves those kinks, in AlN alloyed with Sc, in arrangement 3, changing the share of its Al that is replaced", "The 180° wall on (21-30), an IDB* with a kink every 2½ cells, whose step moves those kinks, in AlN with about 12% of its Al replaced, in arrangement 3, changing the guests"], "lab_check": "No measured barrier or binding energy was found, nor any directly measured wall energy, so those are unchecked. The main method met five of six marks on walls' structure and gap, which were set beforehand. At GaN's (10-10) wall one domain's Ga layers lie 7.5 pm along c from the other's N layers, against a measured 8 ± 1 (7% less), and the wall expands by 4.7 pm, against 0 ± 4, which is the miss (1.7% of the planes' spacing; Labat et al., doi:10.1021/acsnano.5b03857). That plane is lower than (11-20), as is seen. The gap there is unchanged within 0.4%, where luminescence suggests a fall of 0.55% (arXiv:1607.04036). That met its mark only barely, so small changes of a gap shouldn't be trusted. In GaN with 31% Sc, the steps between facing columns are 2% larger for the metals, and 15% smaller for N, than those imaged in a film that its authors modelled at that share (arXiv:2312.08645).", "wall_energy_mJ_per_m2": {"r²SCAN+rVV10": 243, "r²SCAN": 232, "PBEsol": 235, "LDA": 247, "HSE06": 232}, "agreement": "The methods agree on the sign of the wall's energy, and span 6% of the largest value.", "frame": "The wall lies in the xy plane, with the domain A above it and B below, and a step moves it upwards, so that B grows. From the non-polar parent, A's cations are shifted against its anions towards +x, and B's towards −x, and at a 90° wall both towards +z as well. A row is a line of atoms along x.", "steps": [{"band": 1, "cations_in_the_rows_that_reverse": {"Al": 4}, "barrier_upwards_and_downwards_eV": {"r²SCAN+rVV10": [1.037, 1.063], "r²SCAN": [1.04, 1.06], "PBEsol": [0.937, 0.966], "LDA": [0.97, 1.007], "HSE06": [1.023, 1.044]}}, {"band": 2, "cations_in_the_rows_that_reverse": {"Al": 4}, "barrier_upwards_and_downwards_eV": {"r²SCAN+rVV10": [1.025, 0.845], "r²SCAN": [1.023, 0.851], "PBEsol": [0.937, 0.778], "LDA": [0.974, 0.799], "HSE06": [1.006, 0.837]}}, {"band": 3, "cations_in_the_rows_that_reverse": {"Sc": 1, "Al": 3}, "barrier_upwards_and_downwards_eV": {"r²SCAN+rVV10": [0.806, 0.83], "r²SCAN": [0.819, 0.837], "PBEsol": [0.73, 0.755], "LDA": [0.744, 0.776], "HSE06": [0.805, 0.822]}}], "in_r²SCAN+rVV10": {"lattice_Å": {"a": 3.162, "c": 4.997}, "shift_between_the_domains_as_a_share_of_the_pure_host's": 0.974, "wall's_area_in_the_cell_Å2": 83.6, "pure_host's_wall_energy_mJ_per_m2": 292, "bonds_and_charges": {"about": "An ion's neighbours are the counter-ions within 1.27 times the mean of its three shortest bonds.", "in_a_single_domain": {"Sc": {"ions_by_number_of_neighbours": {"4": 14}, "shortest_mean_longest_bond_Å": [2.002, 2.055, 2.101], "least_and_most_Bader_charge": [1.87, 1.89]}, "N": {"least_and_most_Bader_charge": [-2.5, -2.16]}, "Al": {"ions_by_number_of_neighbours": {"4": 94}, "shortest_mean_longest_bond_Å": [1.837, 1.898, 1.966], "least_and_most_Bader_charge": [2.49, 2.5]}}, "within_2.9_Å_of_the_walls": {"Sc": {"ions_by_number_of_neighbours": {"4": 7}, "shortest_mean_longest_bond_Å": [2.013, 2.057, 2.149], "least_and_most_Bader_charge": [1.88, 1.89]}, "N": {"least_and_most_Bader_charge": [-2.51, -2.16]}, "Al": {"ions_by_number_of_neighbours": {"4": 41}, "shortest_mean_longest_bond_Å": [1.826, 1.894, 2.019], "least_and_most_Bader_charge": [2.49, 2.5]}}}}, "gap_on_the_k-mesh,_which_misses_Γ,_in_a_single_domain_and_with_the_walls_eV": {"r²SCAN+rVV10": [4.65, 4.44], "HSE06": [5.58, 5.38]}, "structure_in_r²SCAN+rVV10": {"about": "The atoms within 2.9 Å of the plane where the domains were joined, in Å.", "cell": [[9.995, 0.0, 0.0], [0.0, 8.367, 0.0], [-0.034, 2.995, 28.025]], "atoms": ["Sc -0.305 2.383 -2.749", "N 2.633 2.501 -2.878", "Al 4.552 2.432 -2.801", "N 7.607 2.428 -2.610", "Al 2.110 4.259 -2.441", "N 0.230 4.321 -2.431", "Al 7.055 4.204 -2.384", "N 5.151 4.198 -2.412", "Al -0.413 7.755 -1.768", "N 2.751 7.561 -1.791", "Al 4.613 7.696 -1.751", "N 7.650 7.784 -1.740", "Sc 2.337 1.148 -1.361", "N 0.231 1.073 -1.311", "Al 7.019 1.179 -1.378", "N 5.000 1.181 -1.401", "Al -0.424 4.813 -0.757", "N 2.677 4.763 -0.710", "Al 4.588 4.809 -0.705", "N 7.649 4.824 -0.713", "Al 2.098 6.506 -0.407", "N 0.191 6.518 -0.525", "Al 7.095 6.570 -0.376", "N 5.189 6.562 -0.360", "Al 0.287 1.861 0.384", "N 2.191 1.864 0.547", "Al 5.195 1.832 0.412", "N 7.085 1.829 0.383", "Al 2.758 3.597 0.774", "N -0.328 3.603 0.705", "Al 7.733 3.569 0.717", "N 4.673 3.591 0.749", "Sc 0.097 7.198 1.381", "N 2.246 7.196 1.384", "Al 5.256 7.183 1.437", "N 7.227 7.191 1.432", "Al 2.802 0.603 1.765", "N -0.473 0.750 1.619", "Al 7.678 0.651 1.716", "N 4.707 0.598 1.765", "Al 0.246 4.203 2.429", "N 2.156 4.221 2.431", "Al 5.252 4.199 2.429", "N 7.137 4.192 2.406", "Al 2.754 5.974 2.745", "N -0.405 5.884 2.860", "Al 7.722 5.952 2.800", "N 4.672 5.985 2.783"]}, "run_times": ["r²SCAN+rVV10 relaxation of the unit cell, with starts or steps proposed by the learned potential PET-MAD, and its Berry phases (4 atoms): 26 s on 8 vCPUs (AMD EPYC).", "r²SCAN+rVV10 relaxations and elastic bands of a clean wall in the DFT code, with starts or steps proposed by the learned potential PET-MAD (108 atoms): 710 s on 8 vCPUs (AMD EPYC).", "r²SCAN+rVV10 single points, with a search for lower electronic states (108 atoms): 142 s on 8 vCPUs (AMD EPYC).", "r²SCAN+rVV10 relaxations of the alloy's two single domains, in the DFT code, with starts or steps proposed by the learned potential PET-MAD (216 atoms): 302 s on 16 vCPUs (Intel Xeon 6975P-C).", "r²SCAN+rVV10 relaxations of the alloy with the wall at one place, in the DFT code, with starts or steps proposed by the learned potential PET-MAD, 5 runs (216 atoms): 153 to 175 s each on 16 vCPUs (AMD EPYC, Intel Xeon).", "r²SCAN+rVV10 elastic bands of one step of the wall, in the DFT code, with starts or steps proposed by the learned potential PET-MAD, 3 runs (216 atoms): 790 to 1,506 s each on 16 vCPUs (AMD EPYC, Intel Xeon).", "r²SCAN+rVV10 single points, with a search for lower electronic states (216 atoms): 832 s on 16 vCPUs (AMD EPYC).", "r²SCAN relaxation of the unit cell, with starts or steps proposed by the learned potential PET-MAD, and its Berry phases (4 atoms): 22 s on 8 vCPUs (AMD EPYC).", "r²SCAN single points, with a search for lower electronic states (216 atoms): 1,704 s on 16 vCPUs (AMD EPYC 9755).", "PBEsol relaxation of the unit cell, with starts or steps proposed by the learned potential PET-MAD, and its Berry phases (4 atoms): 20 s on 8 vCPUs (AMD EPYC).", "PBEsol single points, with a search for lower electronic states (216 atoms): 347 s on 16 vCPUs (AMD EPYC).", "LDA relaxation of the unit cell, with starts or steps proposed by the learned potential PET-MAD, and its Berry phases (4 atoms): 17 s on 8 vCPUs (AMD EPYC).", "LDA single points, with a search for lower electronic states (216 atoms): 227 s on 16 vCPUs (Intel Xeon).", "HSE06 relaxation of the unit cell, with starts or steps proposed by the learned potential PET-MAD (4 atoms): 19 s on 8 vCPUs (AMD EPYC).", "HSE06 single points, with a search for lower electronic states (216 atoms): 7,538 s on 16 vCPUs (Intel Xeon)."]}